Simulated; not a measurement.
{"formula": "Y3Co4B4N3", "space_group": "I4/mmm", "property": "electric field gradients and quadrupole couplings", "method": {"name": "r²SCAN", "program": "dft", "known_error": "In our tests on 74 crystals, 83 quadrupole couplings of various elements lay typically 10% from the measured ones, and within 25% four times in five, though small ones can be far off."}, "notes": ["The gradients are for atoms at rest. Vzz is the tensor's principal value of largest size. A coupling is the size of eQVzz/h, for the isotope's tabulated quadrupole moment Q (Stone, IAEA, INDC(NDS)-0833, 2021). A site's number counts its element's sites in the structure's order."], "structure": {"cell": {"a": 3.466, "c": 25.137}, "sites": [["Y", "2a", 0, 0, 0], ["Y", "4e", 0, 0, 0.3001], ["Co", "8g", 0, 0.5, 0.1017], ["B", "4e", 0, 0, 0.1457], ["B", "4e", 0, 0, 0.4405], ["N", "2b", 0, 0, 0.5], ["N", "4e", 0, 0, 0.2061]], "relaxed_in": "r²SCAN", "starting_structure": "a calculated one, made by putting other elements into a structure from the Materials Project or the Crystallography Open Database and relaxing it with the learned potential PET-OMat"}, "values": {"sites": {"Y1": {"Vzz_1e21_V_per_m2": -2.95, "asymmetry": 0.0}, "Y2": {"Vzz_1e21_V_per_m2": -2.7, "asymmetry": 0.0}, "Co": {"Vzz_1e21_V_per_m2": 4.35, "asymmetry": 0.1, "isotope": "59Co", "quadrupole_coupling_size_MHz": 44.2, "highest_NQR_line_MHz": 9.47}, "B1": {"Vzz_1e21_V_per_m2": -0.71, "asymmetry": 0.0, "Vzz_axis": "along c (towards a neighbouring N)", "isotope": "11B", "quadrupole_coupling_size_MHz": 0.692, "highest_NQR_line_MHz": 0.346}, "B2": {"Vzz_1e21_V_per_m2": -0.2, "asymmetry": 0.0, "Vzz_axis": "along c (towards a neighbouring N)", "isotope": "11B", "quadrupole_coupling_size_MHz": 0.199, "highest_NQR_line_MHz": 0.099}, "N1": {"Vzz_1e21_V_per_m2": 1.35, "asymmetry": 0.0, "isotope": "14N", "quadrupole_coupling_size_MHz": 0.669, "highest_NQR_line_MHz": 0.501}, "N2": {"Vzz_1e21_V_per_m2": 0.74, "asymmetry": 0.0, "isotope": "14N", "quadrupole_coupling_size_MHz": 0.364, "highest_NQR_line_MHz": 0.273}}}, "ground_state": {"method": "r²SCAN", "program": "dft", "energy_above_hull_meV_per_atom": 34, "magnetic_order": "none"}, "notes_on_the_results": {"notes": ["By Löwdin's projections, B1's p orbital along the axis of Vzz holds 0.85 electrons, and the two across it 0.89 each on average; B2's p orbital along the axis of Vzz holds 0.84 electrons, and the two across it 0.91 each on average. These counts move charge from anions to cations, so they compare only between sites with like neighbours, and to about 0.03 electron. In our tests an imbalance of under 0.2 electron followed the gradient poorly.", "At Y1, Y2, Co, N1 and N2, a coarser mesh of k-points may change the gradient by up to a quarter, or by 0.04 × 10²¹ V/m² where it is small."]}, "run_times": {"this_property": ["r²SCAN single point with electric field gradients (14 atoms, 1,323 k-points): 12 s on 16 vCPUs (AMD EPYC).", "r²SCAN single point with electric field gradients (14 atoms, 675 k-points): 20 s on 4 vCPUs (AMD EPYC).", "r²SCAN single point (14 atoms, 675 k-points): 22 s on 4 vCPUs (AMD EPYC).", "Together these used 6.0 vCPU-minutes."]}}